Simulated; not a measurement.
{"formula": "ScAlO3", "space_group": "Pnma", "property": "the elastic constants, and the bulk, shear and Young's moduli, in HSE06+D3", "method": {"name": "small strains in HSE06, starting from the crystal as relaxed in HSE06+D3", "program": "dft", "run_in": "HSE06+D3", "as_run": ["The DFT code strained the relaxed crystal in HSE06+D3. Its stresses are corrected for a coarse k-mesh by runs of r²SCAN+rVV10."], "in_general": "The crystal is relaxed in HSE06, with D3 dispersion if its ground state is in HSE06+D3 or has layers, chains or molecules, and strained slightly along each independent direction, in its magnetic order. Each cell's atoms are relaxed on a coarse k-mesh, and r²SCAN's change of stress on a fine one corrects for that, except in magnetic, correlated or nearly gapless insulators. The moduli are Hill's means at 0 K. The DFT code relaxes the crystal and each strained cell's atoms, and gives the stresses. Our own scripts combine them and fit the constants."}, "notes": ["The DFT code strained the relaxed crystal in HSE06+D3. Its stresses are corrected for a coarse k-mesh by runs of r²SCAN+rVV10."], "values": {"bulk_modulus_in_HSE06+D3_in_GPa": 241, "shear_modulus_in_HSE06+D3_in_GPa": 141, "Young's_modulus_in_HSE06+D3_in_GPa": 354}, "structure": {"cell": {"a": 5.181, "b": 7.131, "c": 4.884}, "sites": [["Sc", "4c", 0.0707, 0.25, 0.4783], ["Al", "4a", 0, 0, 0], ["O", "4c", 0.4558, 0.25, 0.6207], ["O", "8d", 0.1942, 0.5615, 0.6905]], "relaxed_in": "HSE06+D3", "starting_structure": "a measured one from the Crystallography Open Database"}, "notes_on_the_results": {"notes": ["Elastic constants in GPa (atoms relaxed under strains of about 1%, x along a and y in the plane of a and b): C₁₁ = 486, C₁₂ = 166, C₁₃ = 149, C₂₂ = 352, C₂₃ = 145, C₃₃ = 431, C₄₄ = 134, C₅₅ = 131, C₆₆ = 179.", "A polycrystal, by Hill's mean: bulk modulus 241 GPa, shear modulus 141 GPa, Young's modulus 354 GPa, Poisson's ratio 0.26.", "Held at HSE06+D3's lattice and not its own, and with its atoms relaxed, r²SCAN+rVV10 gives a bulk modulus of 255 GPa and a shear modulus of 143 GPa."]}, "run_times": {"this_calculation": ["r²SCAN+rVV10 relaxation in a fixed cell for the elastic constants, 7 runs (20 atoms, 96 k-points): from 20 s to 33 s (both of those: 5 steps) on 16 vCPUs, summing to 3.4 min.", "HSE06+D3 relaxation in a fixed cell for the elastic constants, 6 runs (20 atoms, 24 k-points): from 52 s to 82 s (both of those: 4 steps) on 16 vCPUs, summing to 6.5 min.", "r²SCAN+rVV10 single point for the elastic constants, 12 runs (20 atoms): from 8 s (24 k-points) to 13 s (96 k-points) on 4 vCPUs (AMD EPYC), summing to 2.1 min.", "Together these used 2.8 vCPU-hours."]}}